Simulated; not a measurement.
{"formula": "ZrS4Cl6", "space_group": "P-1", "property": "effective masses", "method": {"name": "r²SCAN+rVV10 without spin–orbit coupling or phonons, as the bare bands' conductivity masses, averaged over each edge's carriers at 300 K", "program": "The DFT code and BoltzTraP2 26.3.1", "known_error": "We have no test on crystals of molecules or on bands as narrow as its electrons', whose masses depend strongly on the functional, and whose real carriers often hop as small polarons."}, "notes": ["A carrier's mass is the harmonic mean over directions.", "The distance to the next band is the least at one k-point, among the states within 0.1 eV of the edge.", "A density-of-states mass gives the effective density of states at 300 K, and can lie under the conductivity mass where a band isn't parabolic.", "Coordinates of k are in the reciprocal axes of the conventional cell."], "caution": "The crystal's structure or ground state is in some doubt; see the notes after the results.", "structure": {"cell": {"a": 6.996, "b": 7.045, "c": 7.594, "alpha": 61.96, "beta": 67.53, "gamma": 60.32}, "sites": [["Zr", "1a", 0, 0, 0], ["S", "2i", 0.3424, 0.433, 0.6802], ["S", "2i", 0.3904, 0.7344, 0.4991], ["Cl", "2i", 0.028, 0.1714, 0.2073], ["Cl", "2i", 0.1354, 0.6111, 0.2478], ["Cl", "2i", 0.3981, 0.9427, 0.8275]], "relaxed_in": "r²SCAN+rVV10", "starting_structure": "a calculated one from the Open Quantum Materials Database"}, "values": {"electron_mass_mₑ": 17, "electron_masses_by_direction_mₑ": {"at 18° from c": 10, "at 19° from the normal to the ac plane": 23, "at 15° from a": 32}, "electron_density_of_states_mass_mₑ": 9.3, "effective_density_of_conduction_states_at_300_K_per_cm3": 7.1e+20, "conduction_bottom_at": "zone-boundary point k = (0.5, 0.5, 0)", "distance_to_the_next_conduction_band_eV": 1.28, "hole_mass_mₑ": 2.0, "hole_masses_by_direction_mₑ": {"at 20° from [01−1]": 0.87, "at 19° from [1−10]": 3.3, "at 10° from [101]": 16}, "hole_density_of_states_mass_mₑ": 4.4, "effective_density_of_valence_states_at_300_K_per_cm3": 2.4e+20, "valence_top_at": "near k = (0.29, 0.32, −0.31)", "distance_to_the_next_valence_band_eV": 0.07}, "ground_state": {"method": "r²SCAN+rVV10", "program": "dft", "energy_above_hull_meV_per_atom": 1, "magnetic_order": "none"}, "notes_on_the_results": {"notes": ["The remaining notes are on the crystal's structure and ground state.", "In our tests on crystals of molecules, so narrow a gap in r²SCAN+rVV10 was typically 25 to 40% narrower than HSE06's."]}, "run_times": {"this_property": ["r²SCAN+rVV10 single point with band energies, 5 runs (11 atoms, 48 k-points): from 8 s (bands at 270 k-points) to 19 s (bands at 286 k-points) on 16 vCPUs (Intel Xeon), summing to 69 s.", "r²SCAN+rVV10 single point with band energies (11 atoms, 48 k-points, bands at 1 k-point): 13 s on 4 vCPUs (Intel Xeon).", "BoltzTraP2, band interpolation and Boltzmann transport (11 atoms, 6 bands, 616 irreducible k-points): 8 s on 4 vCPUs (AMD EPYC).", "Together these used 20 vCPU-minutes."]}}